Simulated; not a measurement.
{"step": "CH3C(C)C(CH3)CO* + O* → CH2C(C)C(CH3)CO* + OH*", "face": "Ru(10-15)", "about": "Part of a network of reactions for the thermal atomic layer deposition of Ru on itself. The slab was cut from the crystal at rev-vdW-DF2's lattice (a = 2.711, c = 4.276 Å), and is 7.2 Å thick, with its lowest 50% of atoms held. It has narrow (0001) terraces, between steps of both close-packed sorts. In rev-vdW-DF2's tests of this slab with Cl, CO and an adatom, a finer k-mesh than the energies' moved an energy of adsorption by up to 0.01 eV (0.6%), a wider cell (where the site was the same) by 0.01 eV (0.6%), and more held layers by 0.13 eV (7.0%), where the percentages are of those energies' mean size.", "method": "Plane-wave PAW DFT in our DFT code. rev-vdW-DF2 made the structures and vibrations, from starts that learned potentials proposed, and r²SCAN+rVV10, optB88-vdW and RPBE are single points on those structures. optB88-vdW is close kin to rev-vdW-DF2, so their agreement shows little, and RPBE has no dispersion, so it binds large fragments too weakly. A star marks what is adsorbed. Each fragment is alone in its cell on a clean face, where a film that grows is crowded and rough. Energies are electronic, with no zero-point energy unless they say so. The slab is Ru80, with its lowest 40 atoms held, in a cell of 1.35 nm² by 25 Å, with a dipole correction. Its k-mesh is 2×2 shifted for structures and 3×3 for energies, which are extrapolated from a Gaussian smearing of 0.2 eV. Each energy had a search for lower electronic states. rev-vdW-DF2's also tested for a magnet, and the other methods have spin only where it found one. Wavenumbers are with the slab held still, so by the reduced mass the stretch of a bond to one of its atoms is too low, by up to about half where that atom is much the lighter. Reactants and products are each at their lowest found, and apart, from runs that aren't among those timed here. Atoms count as bonded within 1.22 times the sum of their covalent radii plus 0.1 Å, and hollows of different stacking aren't told apart.", "search": "The learned potential PET-MAD began 18 scans and 40 guesses with the bonds half made, and refined the lowest, which it also tried at 24 other places. Another learned potential climbed from 32 copies of the lowest tops. DFT tried 2 of the lowest paths, and a lower one may exist. Moves between sites and conformers are taken to be faster than the step. One calculator jumped between all these structures, which is the likely cause of any warning on its trajectory's energy.", "known_errors": ["Against 15 barriers of small molecules on Ru, Rh, Ir and NiAl, derived from measurements (three are those of functionals that match molecular beams, one of them RPBE), the mean absolute error was 0.41 eV (46% of the mean size) in rev-vdW-DF2, 0.50 (55%) in r²SCAN+rVV10, 0.35 (39%) in optB88-vdW and 0.16 (18%) in RPBE. On average rev-vdW-DF2 put the 7 from the gas 0.56 eV (77%) too low, the 5 splittings on the surface 0.29 eV (31%) too low and the 3 recombinations 0.28 eV (22%) too high. In rev-vdW-DF2, 29 differences between them of over 0.2 eV (0.87 on average) were 58% off, and 86% had the right sign. So rev-vdW-DF2 missed our pass mark (0.2 eV and 25%, with differences under 50% off and 85% right in sign). RPBE met it. Trends between faces are barely tested. No measured case had a halogen, a precursor or a large ligand, or was on Mo or a silicide.", "A random 162 steps were searched again on PET-MAD alone, about three times as hard and from another seed. In rev-vdW-DF2 its top was over 0.1 eV lower (about 14% of a typical barrier) in 24, and that much higher in 11. Only 10 of the lower ones were converged saddles that lead to the products, and those were at most 0.5 eV lower.", "As a test of the program alone, VASP made r²SCAN+rVV10 single points on the same structures for 1099 steps of smaller fragments without spin. Its barriers differed from our DFT code's by a mean 0.004 eV (0.6% of their mean size), and by at most 0.03."], "outcome": "The top is a saddle that was converged on DFT's forces, with a negative curvature along its mode. DFT relaxations from its two sides gave the structures before and after it. Those could stop at 0.05 eV/Å, so either may be a shelf and no true minimum.", "top_above_the_reactants_eV": {"rev-vdW-DF2": 1.18, "r²SCAN+rVV10": 1.26, "optB88-vdW": 1.18, "RPBE": 1.23, "range": "0.08 eV, 7% of their mean size (0.08 eV without RPBE)"}, "reaction_energy_eV": {"rev-vdW-DF2": -0.17, "r²SCAN+rVV10": -0.23, "optB88-vdW": -0.13, "RPBE": -0.1, "range": "0.13 eV, 83% of their mean size (0.10 eV without RPBE)", "signs": "agree"}, "rates": {"about": "By transition-state theory, at kT/h over the highest in free energy of the top and the two sides, with no tunnelling, diffusion or count of equivalent paths. Where two fragments meet, a constant is per site, and is to be multiplied by both coverages. The adsorbate's atoms vibrate harmonically on a rigid slab, with imaginary modes and those under 50 cm⁻¹ raised to that, which understates the entropy of what is loosely bound.", "°C": [200, 300, 400], "forward": {"rev-vdW-DF2_zero_point_change_to_the_top_eV": -0.14, "rev-vdW-DF2_prefactor_over_the_top_at_300_°C_per_s": "2.2e+12", "log10_rate_constant_per_s": {"rev-vdW-DF2": [1.1, 3.1, 4.5], "r²SCAN+rVV10": [0.3, 2.4, 3.9], "optB88-vdW": [1.2, 3.1, 4.5], "RPBE": [0.6, 2.7, 4.2], "range": [0.9, 0.7, 0.6], "range_without_RPBE": [0.9, 0.7, 0.6]}}, "backward": {"rev-vdW-DF2_zero_point_change_to_the_top_eV": -0.12, "rev-vdW-DF2_prefactor_over_the_top_at_300_°C_per_s": "4.1e+12", "log10_rate_constant_per_s": {"rev-vdW-DF2": [-0.5, 1.8, 3.4], "r²SCAN+rVV10": [-2.0, 0.6, 2.4], "optB88-vdW": [-0.1, 2.2, 3.7], "RPBE": [-0.3, 2.0, 3.6], "range": [1.9, 1.6, 1.3], "range_without_RPBE": [1.9, 1.6, 1.3]}}}, "in_rev-vdW-DF2": {"apart": {"CH3C(C)C(CH3)CO*": "C to 3 Ru; C to 1 Ru; C to 2 Ru; O to 2 Ru", "O*": "O to 2 Ru", "CH2C(C)C(CH3)CO*": "C to 3 Ru; C to 1 Ru (×3); C to 2 Ru; O to 2 Ru", "OH*": "O to 2 Ru"}, "along_the_path": {"before": {"eV_against_the_top_on_the_structures_mesh": -0.86, "parting_C3–H6_Å": 1.1, "forming_H6–O14_Å": 2.69, "bonded": "C to 3 Ru; C to 1 Ru; C to 2 Ru; O to 2 Ru (×2)"}, "top": {"eV_against_the_top_on_the_structures_mesh": 0.0, "parting_C3–H6_Å": 1.43, "forming_H6–O14_Å": 1.21, "bonded": "C to 3 Ru; C to 1 Ru; C to 2 Ru; O to 2 Ru (×2)"}, "after": {"eV_against_the_top_on_the_structures_mesh": -0.37, "parting_C3–H6_Å": 2.34, "forming_H6–O14_Å": 0.98, "bonded": "C to 3 Ru; C to 1 Ru; C to 2 Ru; O to 2 Ru (×2)"}}, "at_the_top": {"bonds_to_the_slab_Å": {"C1–Ru(s)": [2.0, 2.01, 2.07], "C7–Ru(s)": [2.31], "C12–Ru(s)": [2.07, 2.15], "O13–Ru(s)": [2.12, 2.25], "O14–Ru(s)": [1.99, 2.05]}, "own_bonds_Å": {"C1–C2": 1.46, "C2–C3": 1.41, "C2–C7": 1.46, "C7–C8": 1.5, "C7–C12": 1.45, "C12–O13": 1.35, "H6–O14": 1.21}, "bader_charge_e": -1.8, "bader_charges_e": {"C1": -0.49, "C2": -0.01, "C3": -0.15, "C7": -0.08, "C8": 0.03, "C12": 0.33, "O13": -1.03, "O14": -0.94}, "work_function_eV": {"clean": 4.87, "with_it": 4.67}, "d_band_centre_of_the_bonded_atoms_when_clean_eV": -1.43, "largest_move_of_a_slab_atom_Å": 0.15, "wavenumbers_cm-1": "1437i 103 135 146 162 233 248 266 284 318 337 369 424 447 479 507 567 578 595 621 630 801 920 930 988 1000 1073 1128 1178 1243 1271 1320 1350 1357 1423 1435 1456 2926 2994 2997 3031 3090", "structure_Å": "C1 0.00 0.00 -0.01; C2 0.51 0.17 1.35; C3 0.50 -0.89 2.28; H4 0.70 -0.66 3.33; H5 -0.26 -1.67 2.11; H6 1.60 -1.71 1.90; C7 0.99 1.52 1.57; C8 1.36 2.01 2.95; H9 1.75 3.04 2.91; H10 2.13 1.37 3.40; H11 0.48 2.00 3.61; C12 0.63 2.42 0.50; O13 0.46 3.75 0.68; O14 2.60 -2.19 1.41; Ru(s) 0.58 -1.22 -1.49; Ru(s) 0.25 1.56 -1.34; Ru(s) -1.90 -0.09 -0.65; Ru(s) 2.59 1.76 -0.09; Ru(s) -0.07 4.23 -1.45; Ru(s) 2.28 4.47 -0.14; Ru(s) 2.94 -0.95 -0.11; Ru(s) 3.07 -3.54 -0.06"}}, "run_times": ["a search for a fragment's poses with the learned potential PET-MAD (93 atoms): 1,444 s on 16 vCPUs (Intel Xeon).", "a search for a step's saddles with the learned potential PET-MAD (94 atoms): 557 s on 16 vCPUs (Intel Xeon).", "rev-vdW-DF2 search for a saddle and its ends in our DFT code, with the learned potential PET-MAD choosing the steps (94 atoms): 2,368 s on 16 vCPUs (Intel Xeon).", "rev-vdW-DF2 relaxation of a slab in our DFT code (80 atoms): 45 s on 16 vCPUs (AMD EPYC).", "rev-vdW-DF2 single point on a slab in our DFT code, with a search for lower electronic states, 3 runs (80 to 94 atoms): 31 to 429 s each on 16 vCPUs (AMD EPYC).", "r²SCAN+rVV10 single point on a slab in our DFT code, with a search for lower electronic states, 2 runs (80 to 94 atoms): 170 to 364 s each on 16 vCPUs (AMD EPYC).", "optB88-vdW single point on a slab in our DFT code, with a search for lower electronic states, 2 runs (80 to 94 atoms): 45 to 88 s each on 16 vCPUs (AMD EPYC).", "RPBE single point on a slab in our DFT code, with a search for lower electronic states, 2 runs (80 to 94 atoms): 39 to 67 s each on 16 vCPUs (AMD EPYC).", "searches for saddles and their ends with a learned potential, and not DFT (94 atoms): 21 s on one shared H100.", "rev-vdW-DF2 force constants of an adsorbate by finite differences in our DFT code, 3 runs (94 atoms): 806 to 1,479 s each on 16 vCPUs (AMD EPYC, Intel Xeon)."]}